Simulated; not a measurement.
{"formula": "CsRu(PO4)2", "space_group": "P-3", "property": "orbital make-up of the electronic states", "method": {"name": "r²SCAN, with Löwdin's projections of the states", "program": "our DFT code", "known_error": "In our tests on 61 crystals, our DFT code and VASP agreed within 0.05 eV on a centre and 1 point on a share nine times in ten, but another choice of orbitals often changes a share by 10 to 60% of itself, and typically moves a centre by 0.1 eV, or by 0.3 for an early metal's d and 0.7 for a metal's p."}, "notes": ["Our DFT code projects the states on free atoms' orbitals, made orthogonal by Löwdin's method, and our own script averages over energy, so counts and shares are approximate.", "A shell's centre is the mean energy of the middle 80% of its filled states, over all its element's atoms, and its marks are the means around their 10% and 90% points. Its count includes its share of the bonds, so a formally empty shell has one too.", "What a shell has below the lowest energy that is counted, as in the 2s bands of N, O and F, is left out, so its count can be short.", "Energies are from the valence-band top, and states are counted down to −12 eV, or −17 for Cs 5p. A shell may have gaps between its marks, so its centre is a mean and needn't be a level. Weight in a distant band can pull a mark far out, and the centre too.", "The shares of the highest filled and the lowest empty state are means over any states that are degenerate with them. Those within 0.3 eV can differ, since a flatter band nearby can outweigh that state.", "The rest of the states lies in shells that aren't named, such as most elements' outer s, or in no orbital, as between the atoms. Most metals' empty p shells aren't projected on, so their neighbours' counts and shares take in part of that weight.", "The empty d shell of Cs isn't projected on, so the other atoms' shares take in part of that weight.", "These states are calculated without spin–orbit coupling, which would split Cs 5p.", "The remaining notes are on the crystal's structure and ground state.", "r²SCAN can choose the wrong magnetic order, or give one to a crystal that really has none."], "caution": "The crystal's structure or ground state is in some doubt; see the notes after the results.", "structure": {"cell": {"a": 4.852, "c": 9.147}, "sites": [["Cs", "1a", 0, 0, 0], ["Ru", "1b", 0, 0, 0.5], ["P", "2d", "1/3", "2/3", 0.3155], ["O", "2d", "1/3", "2/3", 0.1532], ["O", "6g", 0.0565, 0.3484, 0.377]], "relaxed_in": "r²SCAN", "starting_structure": "a calculated one, made by putting other elements into a structure from the Materials Project or the Crystallography Open Database and relaxing it with the learned potential PET-OMat"}, "values": {"filled_shells": {"Cs 5p": {"electrons_per_atom": 6.0, "centre_eV": -5.64, "lower_mark_eV": -5.9, "upper_mark_eV": -4.6}, "Ru 4d": {"electrons_per_atom": 5.6, "centre_eV": -4.37, "lower_mark_eV": -8.4, "upper_mark_eV": -0.6}, "P 3p": {"electrons_per_atom": 1.1, "centre_eV": -5.33, "lower_mark_eV": -7.9, "upper_mark_eV": -2.0}, "O 2p": {"electrons_per_atom": 5.0, "centre_eV": -3.27, "lower_mark_eV": -7.3, "upper_mark_eV": -0.8}}, "shares_within_0.3_eV_of_the_valence_band_top_percent": {"O 2p": 71, "Ru 4d": 26, "P 3p": 1, "the rest": 2}, "shares_within_0.3_eV_of_the_conduction_band_bottom_percent": {"Ru 4d": 63, "O 2p": 32, "P 3p": 1, "the rest": 4}, "shares_of_the_highest_filled_state_percent": {"O 2p": 72, "Ru 4d": 26, "the rest": 2}, "shares_of_the_lowest_empty_state_percent": {"Ru 4d": 70, "O 2p": 24, "P 3p": 3, "the rest": 4}}, "ground_state": {"method": "r²SCAN", "program": "our DFT code", "energy_above_hull_meV_per_atom": 0, "magnetic_order": "antiferromagnetic"}, "notes_on_the_results": {"notes": ["The highest energy at which Cs 5p holds most of the states is −5.43 eV, with no empty range between that and the next filled states.", "The remaining notes are on the crystal's structure and ground state.", "A non-collinear magnetic order, of which none was calculated, is likely to be lower.", "Without a U, the gap in r²SCAN of a compound with moments on an open d shell can be several times too narrow.", "The ground state leaves out spin–orbit coupling, which is strong on Ru, and can change or remove the moments, and with them the order and any gap."]}, "run_times": {"this_property": ["Our DFT code, r²SCAN single point with density of states (24 atoms, 96 k-points, 576-point k-mesh for the density of states, spin-polarised): 56 s on 16 vCPUs (AMD EPYC)."]}}